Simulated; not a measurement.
{"subject": "Diffusion of one Pd adatom on bare NiAl(110)", "series": ["Adatoms on bare NiAl(110), in which the adatom changes", "Pd adatoms on bare faces of compounds and semiconductors, in which the substrate changes"], "substrate": "The cell has Al₃₂Ni₃₂ and one adatom, in 11.43 × 9.90 Å at 125°, and is 21.6 Å high. The slab was cut from the bulk crystal, with 4 atomic layers. The lowest 2 are held at the bulk's places. Its lattice constants are r²SCAN+rVV10's. The clean slab was relaxed in each semilocal method, also from one random shake, which found nothing lower by over 0.02 eV.", "method": {"r²SCAN+rVV10": "Plane-wave PAW in the DFT code, with a cutoff of 510 eV (the middle of a smooth one), 3 × 3 k-points centred on Γ, Gaussian smearing of 0.15 eV extrapolated to zero, and a dipole correction. Sites and saddles were run without spin, unless a test of each found a lower magnetic state. Each site and saddle is converged to 0.03 eV/Å on DFT's own forces, and each saddle's DFT curvature along its path is negative or nearly zero, unless a doubt says otherwise. Forces had an SCF tolerance of 1e-6 eV an atom, which is looser than the default. Each energy had the default, and the program's search for lower electronic states.", "rev-vdW-DF2": "Converged in the same way in the same cell, with a cutoff of 420 eV. Its points began at r²SCAN+rVV10's, and it had no search of its own for other sites or paths.", "RPBE": "Converged in the same way in the same cell, with a cutoff of 420 eV. Its points began at r²SCAN+rVV10's, and it had no search of its own for other sites or paths.", "search": "The learned potential PET-OMat-S v1.0.0 and then PET-OMAD-S v1.0.0, corrected to this case's 9 r²SCAN+rVV10 points, proposed the structures. From 5 unlike places it found 2 sites and traced 2 paths between sites. Exchange with the surface's atoms isn't covered. Every energy here is DFT's, but which sites a saddle joins, and the stability of each point in other directions, rest on that corrected potential.", "left_out": "The energies have no zero-point or thermal part, and no spin–orbit coupling. The cell is neutral, and the surface has no defects but those named."}, "known_errors": ["Against 87 measured barriers on flat faces, mostly of metals, r²SCAN+rVV10's median error is 26% (0.08 eV), more often too high than too low, which misses our mark of 20%. Between cases that share an adatom or a substrate and differ by over 0.1 eV, it has the right order in 169 of 186 pairs, with a mean error of 47% of the mean difference. The measurements have errors too, and those of different laboratories sometimes differ severalfold. Only 9 of them aren't on metals (Ge(001), Si(001), TiO2(110), graphene), and there the median error is 31% (0.09 eV), or 26% in PBEsol.", "Against 26 measured adsorption energies of metal atoms, nearly all on metals, r²SCAN+rVV10's median error is 26% (0.53 eV; always guessing the measured median gives 15%), and it binds too strongly in 21. That misses our mark of 10%.", "A harder search from other starts, begun on another potential, was made for 19 random cases of this sort (4 slower ones, on the less symmetric faces above all, had not ended, and may do worse). It changed 1 of 18 barriers by over 0.03 eV (+0.12 eV), and 3 more had a value in only one of the searches. Rearranged structures are only met by chance, and it met one over 0.1 eV below the usual search's lowest in 4 of those cases. In one its lowest site was 0.1 eV (3%) lower.", "Thicker or wider slabs of this sort weren't tried with an adatom."], "meanings": "An adsorption energy is from the clean slab and the free atom, and is negative where the atom binds. A barrier for hopping is the highest saddle on the lowest route that was found from the adatom's lowest site to a copy of it, less that site's energy. A structure counts as rearranged, and not as a site, if an atom of the slab has left its place, or if the adatom lies over 2 Å below where it would touch the slab from above (by covalent radii).", "energies_eV": {"barrier for hopping, in the easiest direction": {"r²SCAN+rVV10": 0.373, "rev-vdW-DF2": 0.341, "RPBE": 0.298}, "adsorption energy": {"r²SCAN+rVV10": -4.218, "rev-vdW-DF2": -3.886, "RPBE": -3.187}}, "agreement_between_methods": ["The barrier for hopping spans 0.075 eV among these 3 methods, or 22% of their mean size.", "The adsorption energy spans 1.031 eV among these 3 methods, or 27% of their mean size.", "They agree on the sign of each energy that more than one of them gives."], "rates_per_second": {"about": "At 25, 100, 250 and 400 °C, for crossing one copy of that saddle from the site that its barrier counts from, by transition-state theory with no tunnelling or recrossing. Every method takes r²SCAN+rVV10's prefactors, which treat the adatom alone, on a held slab, as a quantum harmonic oscillator. The prefactors haven't been checked against measurements, and an error of 0.1 eV in a barrier changes a rate 49-fold at 25 °C and 5.6-fold at 400 °C.", "hopping, in the easiest direction": {"prefactor": "2.2e12, 2.2e12, 2.2e12, 2.1e12 (from vibrations of 2.4, 3.1 and 4.8 THz at the site, and 3.2 and 5.1 THz across the saddle)", "r²SCAN+rVV10": "1.1e6, 2.0e7, 5.5e8, 3.5e9", "rev-vdW-DF2": "3.7e6, 5.3e7, 1.1e9, 6.0e9", "RPBE": "2.0e7, 2.0e8, 2.9e9, 1.3e10", "fastest_over_slowest": "19, 10, 5.3, 3.6"}}, "routes_in_r²SCAN+rVV10": {"barrier for hopping, in the easiest direction": "Routes of this height span the whole plane. On the corrected potential one of them has 1 move, of 2.9 Å, and advances by (2.9, 0.0) Å."}, "sites_and_saddles_in_r²SCAN+rVV10": {"lowest site": {"nearest_neighbours_A": "2 Ni at 2.47, 2 Al at 2.52", "height_over_the_clean_slab's_outermost_atom_A": 1.63, "most_displaced_atom_of_the_slab": "Ni, by 0.24 Å", "adatom's_Bader_charge_e": -0.86, "adatom's_Hirshfeld_moment_muB": 0.0, "change_in_the_work_function_eV": -0.3, "atoms_around_the_adatom_A": "Pd 0.00 0.00 0.00; Ni 1.66 0.00 -1.82; Ni -1.67 0.00 -1.82; Al 0.00 -1.95 -1.59; Al 0.00 1.95 -1.59; Al 0.00 0.00 -3.65; Al 2.91 -2.05 -1.62; Al -2.91 -2.05 -1.62; Al 2.91 2.05 -1.62; Al -2.91 2.05 -1.62"}, "saddle of the hop": {"energy_over_the_lowest_site_eV": 0.373, "nearest_neighbours_A": "1 Al at 2.32, 1 Ni at 2.39", "height_over_the_clean_slab's_outermost_atom_A": 1.74, "most_displaced_atom_of_the_slab": "Ni, by 0.19 Å", "adatom's_Bader_charge_e": -0.71, "adatom's_Hirshfeld_moment_muB": 0.0, "change_in_the_work_function_eV": -0.32, "adatom's_rough_share_of_the_motion_along_the_path": 0.94, "atoms_around_the_adatom_A": "Pd 0.00 0.00 0.00; Al -0.69 -1.32 -1.78; Ni 0.84 0.92 -2.03; Ni -2.08 0.77 -1.89; Al 2.13 -1.19 -1.64; Al -0.67 2.81 -1.71; Ni 0.81 -3.28 -1.94; Al -0.67 0.78 -3.84; Al 2.22 2.83 -1.75; Ni 0.78 -1.24 -3.85; Al -3.54 -1.25 -1.75; Ni 3.64 0.78 -1.94"}, "other site 1": {"energy_over_the_lowest_site_eV": 0.072, "nearest_neighbours_A": "2 Al at 2.34, 1 Ni at 2.70, 1 Ni at 2.71", "height_over_the_clean_slab's_outermost_atom_A": 1.7, "most_displaced_atom_of_the_slab": "Al, by 0.13 Å", "adatom's_Bader_charge_e": -0.98, "adatom's_Hirshfeld_moment_muB": 0.0, "change_in_the_work_function_eV": -0.33, "atoms_around_the_adatom_A": "Pd 0.00 0.00 0.00; Al -1.54 -0.01 -1.76; Al 1.54 -0.01 -1.76; Ni 0.00 1.99 -1.83; Ni 0.00 -2.00 -1.83; Ni 0.00 -0.01 -3.83; Ni 2.92 2.04 -1.91; Ni -2.92 2.04 -1.91; Ni -2.92 -2.05 -1.91; Ni 2.92 -2.05 -1.91"}}, "clean_surface": {"work_function_eV": {"r²SCAN+rVV10": 4.87, "rev-vdW-DF2": 4.87, "RPBE": 4.61}, "top_layer's_d_band_centre_from_the_Fermi_level_eV": {"r²SCAN+rVV10": {"Ni": -1.64}}}, "free_atom": {"moment_muB": {"r²SCAN+rVV10": 0.0, "rev-vdW-DF2": 0.0, "RPBE": 0.0}}, "run_times": ["r²SCAN+rVV10 relaxation of a clean slab (64 atoms): 407 s on 16 vCPUs (AMD EPYC).", "search for sites and paths on the learned potential PET-OMat-S v1.0.0 (65 atoms): 51 s on 8 vCPUs (Intel Xeon).", "r²SCAN+rVV10 single points that steer the search in the DFT code, 3 runs (65 atoms): 10 to 14 s each on one H100.", "search for sites and paths on the learned potential PET-OMAD-S v1.0.0, corrected to the DFT points so far, 2 runs (65 atoms): 116 to 143 s each on 8 vCPUs (AMD EPYC, Intel Xeon).", "r²SCAN+rVV10 points that settle a minimum, and its search for lower states, in the DFT code, 2 runs (65 atoms): 36 to 38 s each on one H100.", "r²SCAN+rVV10 points that settle a saddle, and its search for lower states, in the DFT code (65 atoms): 42 s on one H100.", "r²SCAN+rVV10 single point of a clean slab, with the search for lower states, in the DFT code (64 atoms): 502 s on 16 vCPUs (AMD EPYC).", "r²SCAN+rVV10 states of a free atom in the DFT code (1 atoms): 108 s on 8 vCPUs (AMD EPYC).", "r²SCAN+rVV10 single points for the adatom's vibrations in the DFT code, 2 runs (65 atoms): 23 s each on one H100.", "rev-vdW-DF2 relaxation of a clean slab, 2 runs (64 atoms): 36 to 160 s each on 16 vCPUs (AMD EPYC).", "rev-vdW-DF2 single point of a clean slab, with the search for lower states, in the DFT code (64 atoms): 246 s on 16 vCPUs (Intel Xeon).", "rev-vdW-DF2 states of a free atom in the DFT code (1 atoms): 28 s on 8 vCPUs (AMD EPYC).", "rev-vdW-DF2 points that settle a minimum, and its search for lower states, in the DFT code, 2 runs (65 atoms): 23 to 26 s each on one H100.", "rev-vdW-DF2 points that settle a saddle, and its search for lower states, in the DFT code (65 atoms): 25 s on one H100.", "RPBE relaxation of a clean slab, 2 runs (64 atoms): 27 to 177 s each on 16 vCPUs (AMD EPYC).", "RPBE single point of a clean slab, with the search for lower states, in the DFT code (64 atoms): 148 s on 16 vCPUs (AMD EPYC).", "RPBE states of a free atom in the DFT code (1 atoms): 18 s on 8 vCPUs (AMD EPYC).", "RPBE points that settle a minimum, and its search for lower states, in the DFT code, 2 runs (65 atoms): 24 to 49 s each on one H100.", "RPBE points that settle a saddle, and its search for lower states, in the DFT code (65 atoms): 26 s on one H100."]}